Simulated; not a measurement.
{"formula": "HgSnAs2", "space_group": "I-42d", "property": "electric field gradients and quadrupole couplings", "method": {"name": "r²SCAN+rVV10", "program": "dft", "known_error": "These runs use's own PAW data, which differ from the ground state's."}, "notes": ["The gradients are for atoms at rest. Vzz is the tensor's principal value of largest size. A coupling is the size of eQVzz/h, for the isotope's tabulated quadrupole moment Q (Stone, IAEA, INDC(NDS)-0833, 2021).", "Spin–orbit coupling is left out, which can move the gradients at and beside Hg and Sn. In our tests it moved some heavy elements' by next to nothing, and Bi's in Bi₂Se₃ by over half.", "We haven't compared a gradient at Hg with measurement, so the known error doesn't cover it."], "caution": "Some of these results are doubtful; see the notes after them.", "values": {"sites": {"Hg": {"Vzz_1e21_V_per_m2": 3.44, "asymmetry": 0.0, "Vzz_axis": "along c", "isotope": "201Hg", "quadrupole_coupling_size_MHz": 32.2, "highest_NQR_line_MHz": 16.1}, "Sn": {"Vzz_1e21_V_per_m2": -0.14, "asymmetry": 0.0}, "As": {"Vzz_1e21_V_per_m2": -10.5, "asymmetry": 0.69, "isotope": "75As", "quadrupole_coupling_size_MHz": 79.0, "highest_NQR_line_MHz": 42.5}}}, "structure": {"cell": {"a": 6.12, "c": 11.998}, "sites": [["Hg", "4a", 0, 0, 0], ["Sn", "4b", 0, 0, 0.5], ["As", "8d", 0.2527, 0.25, 0.125]], "relaxed_in": "r²SCAN+rVV10", "starting_structure": "a calculated one, made by putting other elements into a structure from the Materials Project or the Crystallography Open Database and relaxing it with the learned potential PET-OMat"}, "ground_state": {"method": "r²SCAN+rVV10", "program": "dft", "energy_above_hull_meV_per_atom": 18, "magnetic_order": "none"}, "notes_on_the_results": {"notes": ["At Sn and As, a coarser mesh of k-points may change the gradient by up to a quarter, or by 0.04 × 10²¹ V/m² where it is small.", "The remaining notes are on the crystal's structure and ground state.", "The ground state's bands, in r²SCAN+rVV10, touch or overlap only slightly, and that functional can close a real gap."]}, "run_times": {"this_property": ["r²SCAN+rVV10 single point with electric field gradients (8 atoms, 2,025 k-points): 11 min on 4 vCPUs (Intel Xeon).", "r²SCAN+rVV10 single point with electric field gradients on a coarser k-mesh as a check (8 atoms, 864 k-points): 2.0 min on 4 vCPUs (Intel Xeon).", "Together these used 53 vCPU-minutes."]}}